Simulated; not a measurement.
{"title": "Si₂Cl₆(g) + H* → SiCl₃* + SiHCl₃(g), at a surface Ge atom next to Ge on H-covered Si(001)-2×1", "sort": "exchange with a surface group", "process": "epitaxy on Si from the vapour, or its doping, pretreatment or contamination", "equation": "Si₂Cl₆(g) + H* → SiCl₃* + SiHCl₃(g)", "surface": "H-covered Si(001)-2×1: rows of dimers, eight to a cell. Each dangling bond bears H. The site is the two atoms of one dimer (Ge and Ge), which each bear H. The step takes place at the first of those two atoms. In the equation, * marks a group on the surface.", "molecules": ["hexachlorodisilane"], "series": [{"series": "exchange with a surface group, as the reaction changes (crystal: Si; face: (001)-2×1; cover of the other sites: H; at a surface Ge atom next to Ge)", "what_changes": "the reaction", "here": "Si₂Cl₆(g) + H* → SiCl₃* + SiHCl₃(g)"}, {"series": "exchange with a surface group, as the site's atoms change (reaction: Si₂Cl₆(g) + H* → SiCl₃* + SiHCl₃(g); crystal: Si; face: (001)-2×1; cover of the other sites: H)", "what_changes": "the site's atoms", "here": "at a surface Ge atom next to Ge"}], "method": {"slab": "The slab has 7 atomic layers, and was built at the bulk's r²SCAN+rVV10 lattice constants. Its lowest two layers are held, as is the underside's ending of H. The top's reconstruction and cover were chosen, and weren't tested against others. For this record DFT relaxed all but the 64 held atoms of the slab's 160 (Ge₂Si₁₁₀H₄₈), in a periodic cell of 15.37 by 15.37 Å at 90° (2.36 nm²) that is 27.5 Å high. Any DFT that went into making the slab beforehand, as for its lattice constants, was done in our DFT code, another plane-wave PAW code.", "dft": "Plane-wave PAW DFT in VASP 6.6.1, with a cutoff of 500 eV, the single k-point (0.25, 0.25), Gaussian smearing of 0.02 eV and a dipole correction. Each gas is one molecule in a box, at the same cutoff. The PAW datasets are VASP's Cl_h, Ge_d, H_GW and Si, whose projectors are applied in real space on slabs. Structures were converged on r²SCAN+rVV10's own forces, to 0.03 eV/Å unless a doubt says otherwise, by our optimiser, in which a learned potential only chooses the next point. Each energy is then a single point from a fresh start, with its total moment held at a whole number. Where a closed shell on a slab had orbitals that polarise easily, or a narrow gap, a start with opposed moments was tried too, and a triplet if that won, if the gap was narrow or, in r²SCAN+rVV10, if one atom had filled and empty levels close together. A molecule with a small gap was tried at other total moments. Other methods began from r²SCAN+rVV10's moments, and on a slab kept an open shell's total. The lowest state is given, and that search can miss a lower one. The values in HSE06-D3(BJ), rev-vdW-DF2 and RPBE are such single points on r²SCAN+rVV10's structures, and not those methods' own minima or saddles. RPBE has no dispersion term, so can put a state that dispersion binds, as it does a large adsorbed molecule, far too high. Short launches in RPBE start each run, seed its spins, and print the charges of r²SCAN+rVV10's orbitals, which they then hold still. Their energies and forces, of which VASP can warn, aren't used.", "search": "Paths were searched with the potential PET-MAD (PET-MAD-S 1.6, learned from r²SCAN without spin), with D3(BJ) added. From 1 choice of reacting atoms it relaxed 299 poses with the bonds half made, tried to climb from 17 of them to saddles, and drove the bonds from 30 other starts, and found 15 paths, repeats included. 4 of the lowest paths were then tried in DFT. A path, or another reaction altogether, may exist.", "zero_point_terms": "They are harmonic, from the vibrations of 14 atoms at and around the reacting bonds, with all the others held. Each is for r²SCAN+rVV10's own states, and needn't suit a method whose value is between others. DFT's are from central differences of 0.03 Å, which soften the turning of an X–H, so that a free H₂'s or HF's reads up to about 200i cm⁻¹. "}, "known_errors": ["This sort of step hasn't been checked against measurements. Where 17 of our saddles' energies from the gas were set against experiments, mostly for small molecules on silicon and metals, r²SCAN+rVV10 was off by 0.38 eV on average (70% of their mean size), and too low in 16. On the same structures the error was 0.30 eV (55%) in rev-vdW-DF2, 0.28 eV (51%) in RPBE. These checks, and any counts of repeated searches, are from calculations in our DFT code, another code. On our DFT code's structures for 81 cases, VASP's barriers and energies differed from that code's by a mean 0.016 eV in r²SCAN+rVV10 (1.4% of their mean size), by 0.009 eV or less in HSE06-D3(BJ) and RPBE (under 1%), and by 0.031 eV in rev-vdW-DF2 (3%). In the 38 quickest of 64 cases that were repeated whole, r²SCAN+rVV10's values differed by a median 0.013 eV (1%). But three of those searches ended with another path or site, and had values up to fourfold, or 1.5 eV, apart.", "In 94 random steps of this kind, a second search with two to four times the tries found a path more than 0.1 eV lower, or one with no barrier, in 6, where barriers averaged 1.0 eV. Six slower ones hadn't ended, and neither search can find a mechanism that wasn't among its routes.", "In our DFT code, a finer k-mesh moved barriers and reaction energies by under 0.01 eV on average (under 1%), and by 0.17 eV at most.", "Energies are electronic ones, extrapolated to no smearing, with no zero-point, thermal or entropy terms and no spin–orbit coupling. They hold for this slab and coverage, and the slab's size wasn't varied for this case."], "reacting_bonds": {"where_the_product's_search_began": "the two bonds swap partners", "bonds_to_form": ["Si161–Ge11", "Si162–H159"], "bonds_to_break": ["Si161–Si162", "Ge11–H159"]}, "outcome": "No path for this step was found, so the barrier is unknown. One search ended thus: “The search hadn't ended after 219 DFT calculations.” The product is the lowest that a separate search with the potential found, relaxed by DFT.", "values": [{"quantity": "barrier", "definition": "No path was found.", "eV": null}, {"quantity": "adsorption energy", "definition": "The energy of the adsorbed complex less that of the reactants apart. It's negative where the gas binds, before it reacts. Only places near the reacting sites were searched.", "eV": {"r²SCAN+rVV10": -0.48, "HSE06-D3(BJ)": -0.68, "rev-vdW-DF2": -0.48, "RPBE": 0.53}, "agreement": "The slab's 3 methods with dispersion agree on the sign, and span 0.20 eV, or 42% of r²SCAN+rVV10's value. RPBE, without dispersion, has the opposite sign to r²SCAN+rVV10.", "zero_point_term_to_add_eV": {"r²SCAN+rVV10": 0.02}}, {"quantity": "reaction energy", "definition": "The energy of the products apart less that of the reactants apart. It's negative where the step releases energy.", "eV": {"r²SCAN+rVV10": -0.65, "HSE06-D3(BJ)": -0.79, "rev-vdW-DF2": -0.65, "RPBE": -0.14}, "agreement": "The slab's 3 methods with dispersion agree on the sign, and span 0.14 eV, or 22% of r²SCAN+rVV10's value. RPBE, without dispersion, has the same sign as r²SCAN+rVV10.", "zero_point_term_to_add_eV": {"r²SCAN+rVV10": 0.03}}], "notes": ["HSE06-D3(BJ)'s exact exchange is on VASP's coarser grid (PRECFOCK = Fast). "], "states": {"about": "All of these are r²SCAN+rVV10's, unless a key names another method. An atom's number is its place in the cell, and a bonded neighbour is any atom within about 1.3 times the sum of the covalent radii, which at a saddle can be a mere contact. Energies count from the surface before the step, with any arriving gas far away. Stiff vibrations are the harmonic ones above 1300 cm⁻¹, of the atoms around the reacting bonds alone. A slab's gap and edges are those of the whole thin slab at its k-points, surface states and underside included, so they aren't the material's own. Those points omit Γ, so they can overstate even the slab's gap, and serve only to compare states. Where a molecule has no bound empty level, its LUMO is a state of its box. The dipole is the whole cell's, and is positive where its positive end is on top. Bader's charges are left out where their basins were doubtful, and on a slab with covalent bonds between like atoms, where their signs can mislead. Hirshfeld's are on another scale, and are usually several times smaller. ", "in_order": [{"state": "the surface before the step", "is": "a minimum", "lengths_Å": {"Ge11–H159": 1.54}, "stiff_vibrations_per_cm": [2061, 2067], "bonded_neighbours_Å": {"Ge11": "H159 1.54, Si23 2.39, Si27 2.39, Ge12 2.49", "H159": "Ge11 1.54"}, "hirshfeld_charges_e": {"Ge11": 0.06, "H159": -0.06}, "gap_eV": {"r²SCAN+rVV10": 1.99, "HSE06-D3(BJ)": 2.42}, "band_edges_from_the_vacuum_eV": {"r²SCAN+rVV10": {"highest_filled": -5.38, "lowest_empty": -3.39}, "HSE06-D3(BJ)": {"highest_filled": -5.62, "lowest_empty": -3.2}}, "dipole_e_Å": 0.21}, {"state": "the arriving gas", "is": "a molecule of Si₂Cl₆", "lengths_Å": {"Si161–Si162": 2.33}, "bonded_neighbours_Å": {"Si161": "Cl167 2.03, Cl166 2.03, Cl168 2.03, Si162 2.33", "Si162": "Cl163 2.03, Cl164 2.03, Cl165 2.03, Si161 2.33"}, "hirshfeld_charges_e": {"Si161": 0.26, "Si162": 0.26}, "homo_lumo_gap_eV": {"r²SCAN+rVV10": 6.09, "HSE06-D3(BJ)": 6.82}}, {"state": "the adsorbed complex", "is": "a minimum off the path, the lowest that was found with the gas whole, which may lie at another site", "energy_eV": -0.48, "lengths_Å": {"Si161–Si162": 2.36, "Si162–H159": 2.76, "Si161–H159": 2.83}, "stiff_vibrations_per_cm": [2068, 2081], "bonded_neighbours_Å": {"H159": "Ge11 1.54", "Si161": "Cl167 2.03, Cl168 2.04, Cl166 2.04, Si162 2.36", "Si162": "Cl163 2.03, Cl165 2.04, Cl164 2.04, Si161 2.36"}, "hirshfeld_charges_e": {"H159": -0.09, "Si161": 0.27, "Si162": 0.27}, "gap_eV": {"r²SCAN+rVV10": 1.99, "HSE06-D3(BJ)": 2.42}, "dipole_e_Å": 0.17}, {"state": "the surface after the step", "is": "a minimum", "lengths_Å": {"Si161–Ge11": 2.37}, "stiff_vibrations_per_cm": [2072], "bonded_neighbours_Å": {"Ge11": "Si161 2.37, Si23 2.39, Si27 2.39, Ge12 2.50", "Si161": "Cl166 2.04, Cl168 2.05, Cl167 2.05, Ge11 2.37"}, "hirshfeld_charges_e": {"Ge11": -0.02, "Si161": 0.27}, "gap_eV": {"r²SCAN+rVV10": 1.99, "HSE06-D3(BJ)": 2.42}, "band_edges_from_the_vacuum_eV": {"r²SCAN+rVV10": {"highest_filled": -5.52, "lowest_empty": -3.54}, "HSE06-D3(BJ)": {"highest_filled": -5.77, "lowest_empty": -3.35}}, "dipole_e_Å": 0.03}, {"state": "the leaving gas", "is": "a molecule of SiHCl₃", "lengths_Å": {"Si162–H159": 1.47}, "stiff_vibrations_per_cm": [2300], "bonded_neighbours_Å": {"H159": "Si162 1.47", "Si162": "H159 1.47, Cl163 2.03, Cl164 2.03, Cl165 2.03"}, "hirshfeld_charges_e": {"H159": -0.06, "Si162": 0.35}, "homo_lumo_gap_eV": {"r²SCAN+rVV10": 7.49, "HSE06-D3(BJ)": 8.24}}]}, "structures": {"about": "Positions in Å of the reacting groups and the atoms that hold them, with the vacuum along +z. The slab is periodic in its plane, so two bonded atoms may be printed a cell apart. The minima and saddles are r²SCAN+rVV10's.", "the surface before the step": "Ge11 8.36 7.69 15.03; Ge12 10.85 7.69 15.03; Si23 7.79 5.74 13.76; Si27 7.79 9.63 13.76; H159 7.80 7.69 16.46", "the surface after the step": "Ge11 8.35 7.69 14.99; Ge12 10.85 7.69 15.03; Si23 7.78 5.72 13.75; Si27 7.79 9.65 13.75; Si161 7.28 7.70 17.11; Cl166 8.60 7.74 18.66; Cl167 6.05 9.34 17.29; Cl168 6.08 6.05 17.33"}, "run_times": ["relaxations with the learned potential PET-MAD and D3(BJ) (160 atoms): 36 s on 8 vCPUs (AMD EPYC).", "search for the step's paths with the learned potential PET-MAD and D3(BJ), 2 runs (168 atoms): 3,323 to 7,468 s each on 16 vCPUs (AMD EPYC).", "r²SCAN+rVV10 relaxation in VASP, with the learned potential PET-MAD choosing the steps, 7 runs (160 to 168 atoms): 730 to 1,680 s each on 32 vCPUs (AMD EPYC).", "r²SCAN+rVV10 single point in VASP, after a rough start in RPBE, 7 runs (160 to 168 atoms): 391 to 729 s each on 32 vCPUs (AMD EPYC, Intel Xeon).", "r²SCAN+rVV10 relaxation of a molecule in VASP, with the learned potential PET-MAD choosing the steps, 2 runs (5 to 8 atoms): 164 to 503 s each on 8 vCPUs (AMD EPYC, Intel Xeon).", "r²SCAN+rVV10 single point of a molecule in VASP, after a rough start in RPBE, 2 runs (5 to 8 atoms): 151 to 166 s each on 8 vCPUs (AMD EPYC).", "r²SCAN+rVV10 search for saddles and their ends in VASP, with the learned potential PET-MAD choosing the steps, 2 runs (168 atoms): 20,958 to 86,438 s each on 32 vCPUs (AMD EPYC).", "search for the lowest product with the learned potential PET-MAD and D3(BJ) (168 atoms): 338 s on 16 vCPUs (AMD EPYC).", "rev-vdW-DF2 single point of a molecule in VASP, after a rough start in RPBE, 2 runs (5 to 8 atoms): 56 to 61 s each on 8 vCPUs (AMD EPYC).", "RPBE single point of a molecule in VASP, after a rough start in RPBE, 2 runs (5 to 8 atoms): 20 to 37 s each on 8 vCPUs (Intel Xeon).", "HSE06-D3(BJ) single point of a molecule in VASP, after a rough start in RPBE, 2 runs (5 to 8 atoms): 34 to 43 s each on 8 vCPUs (AMD EPYC).", "rev-vdW-DF2 single point in VASP, after a rough start in RPBE, 4 runs (160 to 168 atoms): 565 to 1,075 s each on 16 vCPUs (AMD EPYC, Intel Xeon).", "RPBE single point in VASP, after a rough start in RPBE, 4 runs (160 to 168 atoms): 351 to 478 s each on 16 vCPUs (AMD EPYC, Intel Xeon).", "HSE06-D3(BJ) single point in VASP, after a rough start in RPBE, 4 runs (160 to 168 atoms): 1,198 to 3,591 s each on 32 vCPUs (AMD EPYC, Intel Xeon).", "r²SCAN+rVV10 force constants by finite differences in VASP, 4 runs (160 to 168 atoms): 11,526 to 23,813 s each on 32 vCPUs (AMD EPYC).", "r²SCAN+rVV10 force constants by finite differences in VASP, 2 runs (5 to 8 atoms): 1,430 to 1,867 s each on 8 vCPUs (AMD EPYC)."]}